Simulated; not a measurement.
{"formula": "MgIn6WO12", "space_group": "P-1", "property": "refractive index and optical absorption", "method": {"name": "r²SCAN+U by independent particles, moved to HSE06's gap, without excitons, local fields, phonons or spin–orbit coupling", "program": "dft", "known_error": "We have no test on magnets, and in our tests on 54 other crystals with direct gaps over 1.2 eV, it missed the refractive index measured below the gap by 3% on average."}, "notes": ["In a magnet one shift for all transitions is crude, and those within an ion's own shell, which colour many such crystals, are missing. If p, d or f levels of W form a band edge, spin–orbit coupling mixes them, which can brighten a weak or forbidden transition, though not one that parity forbids, and can shrink the spread between polarisations.", "Spin–orbit coupling, which is left out, may change the gap and this spectrum.", "The onsets share the error of HSE06's gap. In our one test on a magnet of a 4d or 5d metal HSE06's gap was about 2 eV wider than the measured one, and in 44 magnetic insulators of 3d metals it missed by 0.7 eV on average.", "The remaining notes are on the crystal's structure and ground state.", "The crystal's structure is within 0.1 Å of space group R-3.", "The gap in r²SCAN+U may be too narrow, but a U on Mo or W can also open a gap in a crystal that is really a metal.", "The magnetic orders were compared without spin–orbit coupling, which is strong on W, and can change which is lowest.", "r²SCAN+U can choose the wrong magnetic order, or give one to a crystal that really has none.", "With a U, an order of the d orbitals can distort a crystal far more than it really does."], "caution": "Some of these results are doubtful; see the notes after them.", "structure": {"cell": {"a": 6.303, "b": 6.316, "c": 6.351, "alpha": 92.33, "beta": 91.85, "gamma": 91.74}, "sites": [["Mg", "1a", 0, 0, 0], ["In", "2i", 0.0569, 0.7613, 0.574], ["In", "2i", 0.2414, 0.4252, 0.9444], ["In", "2i", 0.4253, 0.9418, 0.2377], ["W", "1h", 0.5, 0.5, 0.5], ["O", "2i", 0.0433, 0.6879, 0.8964], ["O", "2i", 0.0967, 0.9524, 0.3101], ["O", "2i", 0.1993, 0.4241, 0.5811], ["O", "2i", 0.3079, 0.0959, 0.9568], ["O", "2i", 0.424, 0.8046, 0.5679], ["O", "2i", 0.4302, 0.5866, 0.1918]], "relaxed_in": "r²SCAN+U (U = 3 eV on W)", "starting_structure": "a calculated one from the Materials Project"}, "values": {"refractive_index_at_long_wavelengths": 2.12, "electronic_permittivity": 4.51, "refractive_index_at_589_nm": 2.22, "refractive_index_at_589_nm_by_polarisation": {"at 42° from c": 2.15, "at 29° from b": 2.24, "at 25° from a": 2.26}, "birefringence_at_long_wavelengths": 0.099, "birefringence_at_589_nm": 0.107, "abbe_number": null, "onset_of_direct_absorption_at_1_per_μm_eV": 2.06, "onset_above_band_gap_eV": 1.61, "onset_of_direct_absorption_at_10_per_μm_eV": 3.46, "direct_absorption_at_589_nm_per_μm": 1.2, "efficiency_of_an_ideal_solar_cell_0.5_μm_thick_by_direct_absorption_percent": 4.0}, "ground_state": {"method": "r²SCAN+U", "program": "dft", "energy_above_hull_meV_per_atom": 57, "magnetic_order": "antiferromagnetic"}, "notes_on_the_results": {"notes": ["Every transition is moved down by 0.16 eV, which makes the least direct gap 0.51 eV, as in HSE06. The band gap in HSE06 is 0.46 eV, and without phonons nothing is absorbed between the two.", "The transition across r²SCAN+U's least direct gap is forbidden or nearly so: its Kane energy 2|p|²/m is under 0.01 eV. The first transition at that point whose mean Kane energy is 1 eV or more lies 2.10 eV higher.", "Direct absorption that is under 1 per μm, but can still matter in a thick piece, begins at the least direct gap of 0.51 eV.", "Some polarisation reaches 1 per μm at 1.93 eV, and at 2.61 eV all of them do, a spread of 0.69 eV. The first polarisation lies at 23° from c and the last at 42° from b, 83° apart. In between, the strongest absorption falls back to 1.2 per μm, at 2.35 eV.", "Up to 8 eV, the mean ε₂, smoothed by 0.1 eV, has a peak of 3.3 at 6.6 eV.", "Light of 589 nm lies above the direct gap, so the index there is the real part of a complex one, which we haven't tested and which can change fast with the wavelength. The mean index rises by 0.0939 from 656 to 486 nm, for an Abbe number of 13.0, which doesn't count, since the crystal absorbs at or near those wavelengths.", "Sunlight (AM1.5G) offers 66.8 mA/cm² above the band gap of 0.46 eV, of which a film 500 nm thick on a mirror, with no reflection at its front, absorbs 24.4 by direct transitions. With only the radiative loss of a perfect absorber with that gap, a film's efficiency would be 4.0%.", "Where absorption is strong near so narrow a direct gap, a small error in that gap changes the index greatly, even at long wavelengths. So the index, the permittivity and any birefringence may be far off.", "HSE06 can hold up moments and open a false gap in a compound of a 4d or 5d metal that is really a metal, as many ruthenates and molybdates are.", "The remaining notes are on the crystal's structure and ground state.", "The crystal's relaxation began in space group R-3 with 20 atoms in the primitive cell, and didn't keep that symmetry.", "Learned potentials relaxed some other structures of this formula and put them higher, and DFT didn't calculate them, so one may still be lower.", "The lowest calculated mixture of competing phases rests on the fitted energy of W, with which that metal's compounds are usually off by 0.1 eV for each of its atoms, and seldom by over 0.3. Alloys and other metal-rich compounds of W are left out in r²SCAN+U, and one of them might lower the mixture."]}, "run_times": {"this_property": ["HSE06 single point with band energies, 2 runs (40 atoms, 18 k-points, bands at 6 k-points, spin-polarised): 86 to 97 s each on 32 vCPUs (AMD EPYC).", "PBEsol+U single point, 6 runs (40 atoms, 6 k-points, spin-polarised): 16 to 24 s each on 4 vCPUs (AMD EPYC), summing to 1.9 min.", "PBEsol+U search for the lowest filling of the orbitals (40 atoms, 6 k-points, spin-polarised, light settings): 2.5 min on 4 vCPUs (AMD EPYC).", "r²SCAN+U single point with independent-particle optics (40 atoms, 90 k-points, 296 bands, k·p interpolation between the k-points, spin-polarised): 4.1 min on 16 vCPUs (AMD EPYC).", "r²SCAN+U single point with independent-particle optics (40 atoms, 90 k-points, 1 k-point for the optics, 60 empty bands, spin-polarised): 1.7 min on 16 vCPUs (AMD EPYC).", "Together these used 3.5 vCPU-hours."]}}